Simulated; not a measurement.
{"series": "Cu–H pairs in conductors", "what_changes": "the host", "about": "These values are gathered from the members' own records, and the series may have further members that aren't given here. A pair of members is compared in the methods that have both. The methods disagree on it if two put it in opposite orders, each by more than any stated margin, and it's otherwise too close to tell if one is within that margin. Signs are counted likewise. A percentage is null where the mean size is within the margin. Agreement between methods doesn't show that they're right.", "quantities": [{"quantity": "the greatest binding energy among the forms calculated, positive where the two attract, in eV", "methods_and_checks": [{"for": ["Al, with Cu (in place of Al) and H (between the sites)"], "about": "Plane-wave PAW DFT in VASP 6.6.1, at 0 K and with no zero-point energy, in one periodic supercell of the ideal crystal. The learned potential PET-MAD proposed starts, and r²SCAN relaxed them. PBEsol and RPBE are single points on those structures, scaled to each one's own volume, and might themselves prefer others. r²SCAN is corrected to a denser k-mesh, on which the other two ran self-consistently. All three share r²SCAN's correction for elastic images. Against five measured pairs of substitutional metals in Cu and Ag, r²SCAN's mean error is 0.03 eV (29%), and it missed our mark on their differences, so close members may be out of order. It binds six measured pairs with interstitial guests in Nb and Ta 8 to 80% too weakly, which met our mark for two interstitials, and missed it for an interstitial with a substitutional guest. Compounds haven't been checked. In three tests in Al and Cu, a larger cell moved r²SCAN's values by 0.001 to 0.08 eV (2 to 60%)."}, {"for": ["Mo, with Cu (in place of Mo) and H (between the sites)", "Ru, with Cu (in place of Ru) and H (between the sites)"], "about": "Plane-wave PAW DFT in VASP 6.6.1, at 0 K and with no zero-point energy, in one periodic supercell of the ideal crystal. The learned potential PET-MAD proposed starts, and r²SCAN relaxed them. PBEsol and RPBE are single points on those structures, scaled to each one's own volume, and might themselves prefer others. All three share r²SCAN's corrections for a denser k-mesh and for elastic images. Against five measured pairs of substitutional metals in Cu and Ag, r²SCAN's mean error is 0.03 eV (29%), and it missed our mark on their differences, so close members may be out of order. It binds six measured pairs with interstitial guests in Nb and Ta 8 to 80% too weakly, which met our mark for two interstitials, and missed it for an interstitial with a substitutional guest. Compounds haven't been checked. In three tests in Al and Cu, a larger cell moved r²SCAN's values by 0.001 to 0.08 eV (2 to 60%)."}], "members": [{"member": "Al, with Cu (in place of Al) and H (between the sites)", "note": "r²SCAN's are 1.80 Å apart.", "r²SCAN": 0.07, "PBEsol": 0.07, "RPBE": 0.04}, {"member": "Mo, with Cu (in place of Mo) and H (between the sites)", "note": "r²SCAN's are 1.68 Å apart.", "r²SCAN": 0.405, "PBEsol": 0.415, "RPBE": 0.347}, {"member": "Ru, with Cu (in place of Ru) and H (between the sites)", "note": "r²SCAN's are 1.89 Å apart.", "r²SCAN": 0.063, "PBEsol": 0.058, "RPBE": 0.05}], "agreement": {"margin": 0.02, "all methods": {"on_each_member's_sign": {"agree": 3, "disagree": 0}, "on_each_pair's_order": {"agree": 2, "disagree": 0, "too_close_to_tell": 1}}, "PBEsol against r²SCAN": {"on_each_member's_sign": {"agree": 3, "disagree": 0}, "on_each_pair's_order": {"agree": 2, "disagree": 0, "too_close_to_tell": 1}, "mean_difference": 0.00167, "mean_absolute_difference_as_percent_of_the_mean_size": 2.8, "mean_absolute_difference_in_changes_between_members_as_percent_of_their_mean_size": 4.4}, "RPBE against r²SCAN": {"on_each_member's_sign": {"agree": 3, "disagree": 0}, "on_each_pair's_order": {"agree": 2, "disagree": 0, "too_close_to_tell": 1}, "mean_difference": -0.0337, "mean_absolute_difference_as_percent_of_the_mean_size": 18.8, "mean_absolute_difference_in_changes_between_members_as_percent_of_their_mean_size": 13.2}}}, {"quantity": "the binding energy of the closest form calculated (r²SCAN's lowest of any within 0.15 Å of the least distance), positive where the two attract, in eV", "methods_and_checks": [{"for": ["Al, with Cu (in place of Al) and H (between the sites)"], "about": "Plane-wave PAW DFT in VASP 6.6.1, at 0 K and with no zero-point energy, in one periodic supercell of the ideal crystal. The learned potential PET-MAD proposed starts, and r²SCAN relaxed them. PBEsol and RPBE are single points on those structures, scaled to each one's own volume, and might themselves prefer others. r²SCAN is corrected to a denser k-mesh, on which the other two ran self-consistently. All three share r²SCAN's correction for elastic images. Against five measured pairs of substitutional metals in Cu and Ag, r²SCAN's mean error is 0.03 eV (29%), and it missed our mark on their differences, so close members may be out of order. It binds six measured pairs with interstitial guests in Nb and Ta 8 to 80% too weakly, which met our mark for two interstitials, and missed it for an interstitial with a substitutional guest. Compounds haven't been checked. In three tests in Al and Cu, a larger cell moved r²SCAN's values by 0.001 to 0.08 eV (2 to 60%)."}, {"for": ["Mo, with Cu (in place of Mo) and H (between the sites)", "Ru, with Cu (in place of Ru) and H (between the sites)"], "about": "Plane-wave PAW DFT in VASP 6.6.1, at 0 K and with no zero-point energy, in one periodic supercell of the ideal crystal. The learned potential PET-MAD proposed starts, and r²SCAN relaxed them. PBEsol and RPBE are single points on those structures, scaled to each one's own volume, and might themselves prefer others. All three share r²SCAN's corrections for a denser k-mesh and for elastic images. Against five measured pairs of substitutional metals in Cu and Ag, r²SCAN's mean error is 0.03 eV (29%), and it missed our mark on their differences, so close members may be out of order. It binds six measured pairs with interstitial guests in Nb and Ta 8 to 80% too weakly, which met our mark for two interstitials, and missed it for an interstitial with a substitutional guest. Compounds haven't been checked. In three tests in Al and Cu, a larger cell moved r²SCAN's values by 0.001 to 0.08 eV (2 to 60%)."}], "members": [{"member": "Al, with Cu (in place of Al) and H (between the sites)", "note": "r²SCAN's are 1.80 Å apart.", "r²SCAN": 0.07, "PBEsol": 0.07, "RPBE": 0.04}, {"member": "Mo, with Cu (in place of Mo) and H (between the sites)", "note": "r²SCAN's are 1.68 Å apart.", "r²SCAN": 0.405, "PBEsol": 0.415, "RPBE": 0.347}, {"member": "Ru, with Cu (in place of Ru) and H (between the sites)", "note": "r²SCAN's are 1.89 Å apart.", "r²SCAN": 0.063, "PBEsol": 0.058, "RPBE": 0.05}], "agreement": {"margin": 0.02, "all methods": {"on_each_member's_sign": {"agree": 3, "disagree": 0}, "on_each_pair's_order": {"agree": 2, "disagree": 0, "too_close_to_tell": 1}}, "PBEsol against r²SCAN": {"on_each_member's_sign": {"agree": 3, "disagree": 0}, "on_each_pair's_order": {"agree": 2, "disagree": 0, "too_close_to_tell": 1}, "mean_difference": 0.00167, "mean_absolute_difference_as_percent_of_the_mean_size": 2.8, "mean_absolute_difference_in_changes_between_members_as_percent_of_their_mean_size": 4.4}, "RPBE against r²SCAN": {"on_each_member's_sign": {"agree": 3, "disagree": 0}, "on_each_pair's_order": {"agree": 2, "disagree": 0, "too_close_to_tell": 1}, "mean_difference": -0.0337, "mean_absolute_difference_as_percent_of_the_mean_size": 18.8, "mean_absolute_difference_in_changes_between_members_as_percent_of_their_mean_size": 13.2}}}]}